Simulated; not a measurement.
{"formula": "Zn3TeO6", "space_group": "P2_1/c", "property": "electric field gradients and quadrupole couplings", "method": {"name": "r²SCAN", "program": "dft", "known_error": "In our tests on 74 crystals, 83 quadrupole couplings of various elements lay typically 10% from the measured ones, and within 25% four times in five, though small ones can be far off."}, "notes": ["The gradients are for atoms at rest. Vzz is the tensor's principal value of largest size. A coupling is the size of eQVzz/h, for the isotope's tabulated quadrupole moment Q (Stone, IAEA, INDC(NDS)-0833, 2021). A site's number counts its element's sites in the structure's order.", "Spin–orbit coupling is left out, which can move the gradients at and beside Te. In our tests it moved some heavy elements' by next to nothing, and Bi's in Bi₂Se₃ by over half.", "The remaining notes are on the crystal's structure and ground state.", "The gap of an oxide of Zn, Cd, In or tetravalent Sn in r²SCAN is often half the real one."], "caution": "Some of these results are doubtful; see the notes after them.", "structure": {"cell": {"a": 5.181, "b": 5.173, "c": 9.378, "beta": 122.98}, "sites": [["Zn", "2a", 0, 0, 0], ["Zn", "4e", 0.2324, 0.0283, 0.7347], ["Te", "2d", 0.5, 0, 0.5], ["O", "4e", 0.1513, 0.1006, 0.2757], ["O", "4e", 0.2309, 0.6756, 0.0498], ["O", "4e", 0.4277, 0.1953, 0.0904]], "relaxed_in": "r²SCAN", "starting_structure": "a guess, made by putting other elements into another crystal's structure, and relaxing or resizing it with learned potentials"}, "values": {"sites": {"Zn1": {"Vzz_1e21_V_per_m2": 8.22, "asymmetry": 0.87, "Vzz_axis": "at 85° to its shortest bond (to O)", "isotope": "67Zn", "quadrupole_coupling_size_MHz": 24.2, "highest_NQR_line_MHz": 6.55}, "Zn2": {"Vzz_1e21_V_per_m2": -4.92, "asymmetry": 0.39, "Vzz_axis": "at 49° to its shortest bond (to O)", "isotope": "67Zn", "quadrupole_coupling_size_MHz": 14.5, "highest_NQR_line_MHz": 4.23}, "Te": {"Vzz_1e21_V_per_m2": -4.05, "asymmetry": 0.41}, "O1": {"Vzz_1e21_V_per_m2": 8.95, "asymmetry": 0.69, "isotope": "17O", "quadrupole_coupling_size_MHz": 5.54, "highest_NQR_line_MHz": 1.54}, "O2": {"Vzz_1e21_V_per_m2": 11.2, "asymmetry": 0.59, "isotope": "17O", "quadrupole_coupling_size_MHz": 6.93, "highest_NQR_line_MHz": 1.96}, "O3": {"Vzz_1e21_V_per_m2": 11.0, "asymmetry": 0.62, "isotope": "17O", "quadrupole_coupling_size_MHz": 6.82, "highest_NQR_line_MHz": 1.92}}}, "ground_state": {"method": "r²SCAN", "program": "dft", "energy_above_hull_meV_per_atom": 54, "magnetic_order": "none"}, "notes_on_the_results": {"notes": ["Where the asymmetry is near 1, Vzz's sign and axis say little.", "The remaining notes are on the crystal's structure and ground state.", "The crystal lies 54 meV per atom above another structure of this formula, one built by analogy with a form of Zn₂CoTeO₆, in space group C2/c.", "Another structure of this formula, a measured one (COD 2211529) in space group C2/c, lies 48 meV per atom below the crystal."]}, "run_times": {"this_property": ["r²SCAN single point with electric field gradients (20 atoms, 200 k-points): 5 s on 16 vCPUs (AMD EPYC)."]}}